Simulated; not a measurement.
{"formula": "Pd4CuZn5", "space_group": "P4/mmm", "property": "orbital make-up of the electronic states", "method": {"name": "r²SCAN, with Löwdin's projections of the states", "program": "our DFT code", "known_error": "In our tests on 61 crystals, our DFT code and VASP agreed within 0.05 eV on a centre and 1 point on a share nine times in ten, but another choice of orbitals often changes a share by 10 to 60% of itself, and typically moves a centre by 0.1 eV, or by 0.3 for an early metal's d and 0.7 for a metal's p."}, "notes": ["Our DFT code projects the states on free atoms' orbitals, made orthogonal by Löwdin's method, and our own script averages over energy, so counts and shares are approximate.", "A shell's centre is the mean energy of the middle 80% of its filled states, over all its element's atoms, and its marks are the means around their 10% and 90% points. Its count includes its share of the bonds, so a formally empty shell has one too.", "In our tests against measurement (in arXiv:1505.05245 and arXiv:2007.11150), r²SCAN put the d states of Zn and Cd 1.6 to 3.2 eV too high.", "Energies are from the Fermi level, and states are counted down to −12 eV, or −17 for Zn 3d. A shell may have gaps between its marks, so its centre is a mean and needn't be a level. Weight in a distant band can pull a mark far out, and the centre too.", "Densities of states are of both spins, and are converged to about 5%, except beside narrow peaks and in dips. Those at the Fermi level are averaged over about 0.1 eV, so beside a steep edge they take in its tail."], "caution": "Some of these results are doubtful; see the notes after them.", "structure": {"cell": {"a": 2.91, "c": 16.104}, "sites": [["Pd", "2g", 0, 0, 0.1935], ["Pd", "2g", 0, 0, 0.3974], ["Cu", "1a", 0, 0, 0], ["Zn", "1d", 0.5, 0.5, 0.5], ["Zn", "2h", 0.5, 0.5, 0.0913], ["Zn", "2h", 0.5, 0.5, 0.2949]], "relaxed_in": "r²SCAN", "starting_structure": "a guess, made by putting other elements into a known structure and scaling its cell"}, "values": {"filled_shells": {"Pd 4d": {"electrons_per_atom": 9.6, "centre_eV": -3.37, "lower_mark_eV": -5.6, "upper_mark_eV": -2.0}, "Cu 3d": {"electrons_per_atom": 9.8, "centre_eV": -3.43, "lower_mark_eV": -4.6, "upper_mark_eV": -2.6}, "Zn 3d": {"electrons_per_atom": 10.0, "centre_eV": -7.57, "lower_mark_eV": -7.9, "upper_mark_eV": -6.8}}, "states_at_the_fermi_level_per_eV_per_atom": 0.23, "mean_states_per_eV_per_atom_in_ranges_from_the_fermi_level": {"−1.5 to 0 eV": 0.27, "−0.3 to 0 eV": 0.24, "0 to 0.3 eV": 0.27, "0 to 1.5 eV": 0.28}, "shares_at_the_fermi_level_percent": {"Pd 4d": 23, "Cu 3d": 3, "Zn 3d": 1, "the rest": 73}, "states_at_the_fermi_level_per_eV_per_atom_of_its_element": {"Pd 4d": 0.13, "Cu 3d": 0.066, "Zn 3d": 0.006}}, "ground_state": {"method": "r²SCAN", "program": "our DFT code", "energy_above_hull_meV_per_atom": 10, "magnetic_order": "none"}, "notes_on_the_results": {"notes": ["Within 1.5 eV of the Fermi level the density of states, per eV and atom and averaged over about 0.1 eV, is highest (0.35) at −1.30 eV. Within 1.5 eV of the Fermi level it is lowest (0.22) at −0.30 eV.", "The rest of the states lies in shells that aren't named, such as most elements' outer s, or in no orbital, as between the atoms. At the Fermi level it is so large that the named shells are a poor description. Most metals' empty p shells aren't projected on, so their neighbours' counts and shares take in part of that weight.", "The remaining notes are on the crystal's structure and ground state.", "The crystal's relaxation moved far from the starting structure."]}, "run_times": {"this_property": ["Our DFT code, r²SCAN single point with density of states (10 atoms, 432 k-points, 1,936-point k-mesh for the density of states): 22 s on 16 vCPUs (Intel Xeon)."]}}